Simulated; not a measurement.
{"formula": "V5CrMn4", "space_group": "P4/mmm", "property": "electric field gradients and quadrupole couplings", "method": {"name": "r²SCAN", "program": "dft", "known_error": "In our tests on 74 crystals, none a known magnet or with a U, 83 quadrupole couplings lay typically 10% from the measured ones, but small ones can be far off, and in four salts with nearly degenerate d orbitals Fe's Mössbauer splittings were mostly 1.6 to 3 times too large."}, "notes": ["The gradients are for atoms at rest. Vzz is the tensor's principal value of largest size. A coupling is the size of eQVzz/h, for the isotope's tabulated quadrupole moment Q (Stone, IAEA, INDC(NDS)-0833, 2021). A site's number counts its element's sites in the structure's order.", "The gradients are those of the magnetic state, whose order, uneven filling of the orbitals or slight distortion can give a site a gradient or an asymmetry that the structure's symmetry forbids. Where it makes a site's atoms differ, the largest is given. An NQR line leaves out the hyperfine field of that order, which would split it.", "The remaining notes are on the crystal's structure and ground state.", "r²SCAN puts the magnetic metals Cr, Fe and Co too low in energy beside many of their compounds, so one that has been made can seem unstable, most of all where that element is among its competing phases.", "r²SCAN can give a metal moments that are too large, or that the real one lacks, and can choose the wrong order.", "r²SCAN's large moments on V made several metals' volumes over 5% too large in our tests."], "caution": "Some of these results are doubtful; see the notes after them.", "structure": {"cell": {"a": 2.962, "c": 14.757}, "sites": [["V", "1a", 0, 0, 0], ["V", "2g", 0, 0, 0.201], ["V", "2g", 0, 0, 0.4013], ["Cr", "1d", 0.5, 0.5, 0.5], ["Mn", "2h", 0.5, 0.5, 0.1002], ["Mn", "2h", 0.5, 0.5, 0.3001]], "relaxed_in": "r²SCAN", "starting_structure": "a calculated one from the Open Quantum Materials Database"}, "values": {"sites": {"V1": {"Vzz_1e21_V_per_m2": 0.27, "asymmetry": 0.0, "Vzz_axis": "along c", "isotope": "51V", "quadrupole_coupling_size_MHz": 0.345, "highest_NQR_line_MHz": 0.074}, "V2": {"Vzz_1e21_V_per_m2": 0.24, "asymmetry": 0.0, "Vzz_axis": "along c", "isotope": "51V", "quadrupole_coupling_size_MHz": 0.304, "highest_NQR_line_MHz": 0.065}, "V3": {"Vzz_1e21_V_per_m2": -0.2, "asymmetry": 0.0, "Vzz_axis": "along c", "isotope": "51V", "quadrupole_coupling_size_MHz": 0.251, "highest_NQR_line_MHz": 0.054}, "Cr": {"Vzz_1e21_V_per_m2": 2.28, "asymmetry": 0.0, "isotope": "53Cr", "quadrupole_coupling_size_MHz": 8.25, "highest_NQR_line_MHz": 4.13}, "Mn1": {"Vzz_1e21_V_per_m2": -0.31, "asymmetry": 0.0, "isotope": "55Mn", "quadrupole_coupling_size_MHz": 2.49, "highest_NQR_line_MHz": 0.747}, "Mn2": {"Vzz_1e21_V_per_m2": -0.83, "asymmetry": 0.0, "isotope": "55Mn", "quadrupole_coupling_size_MHz": 6.64, "highest_NQR_line_MHz": 1.99}}}, "ground_state": {"method": "r²SCAN", "program": "dft", "energy_above_hull_meV_per_atom": 4, "magnetic_order": "ferrimagnetic"}, "notes_on_the_results": {"notes": ["By Löwdin's projections, V1's d orbitals hold 3.94 electrons, and dxy + dx²−y² − (dxz + dyz)/2 − dz² is 0.00, with z along the axis of Vzz; V2's d orbitals hold 3.94 electrons, and dxy + dx²−y² − (dxz + dyz)/2 − dz² is +0.01, with z along the axis of Vzz; V3's d orbitals hold 3.93 electrons, and dxy + dx²−y² − (dxz + dyz)/2 − dz² is 0.00, with z along the axis of Vzz. These counts move charge from anions to cations, so they compare only between sites with like neighbours, and to about 0.03 electron. A positive imbalance makes Vzz more positive, but uneven p orbitals, which aren't counted, often outweigh it.", "At Cr, Mn1 and Mn2, a coarser mesh of k-points may change the gradient by up to a quarter, or by 0.04 × 10²¹ V/m² where it is small."]}, "run_times": {"this_property": ["r²SCAN single point with electric field gradients, 2 runs (10 atoms, spin-polarised): 68 s (1,350 k-points) and 2.1 min (3,136 k-points) on 16 vCPUs (AMD EPYC).", "r²SCAN single point (10 atoms, 676 k-points, spin-polarised): 2.1 min on 4 vCPUs (AMD EPYC).", "Together these used 61 vCPU-minutes."]}}